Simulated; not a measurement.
{"formula": "YbTe", "space_group": "Fm-3m", "property": "the elastic constants, and the bulk, shear and Young's moduli", "method": {"name": "small strains, starting from the crystal as relaxed in rVV10", "program": "VASP 6.6.1", "run_in": "rVV10", "as_run": ["VASP strained the relaxed crystal, in rVV10."], "in_general": "The cell is strained slightly along each independent direction, its atoms are relaxed, and the elastic constants are read from the stresses, in the ground state's own method and magnetic order. The moduli are Hill's means for a dense polycrystal at 0 K. They say how a perfect crystal gives at first, and nothing of when it yields or breaks. Our DFT code, VASP or ABINIT gives the forces and stresses, and our own scripts fit the constants to them. Outside our DFT code they also relax the atoms, and they correct VASP's stress for its cutoff."}, "notes": ["VASP strained the relaxed crystal, in rVV10."], "structure": {"cell": {"a": 6.313}, "sites": [["Yb", "4a", 0, 0, 0], ["Te", "4b", 0.5, 0.5, 0.5]], "relaxed_in": "rVV10", "starting_structure": "a measured one from the Crystallography Open Database"}, "values": {"bulk_modulus_in_GPa": 41, "shear_modulus_in_GPa": 28, "Young's_modulus_in_GPa": 68}, "notes_on_the_results": {"notes": ["Elastic constants in GPa (atoms relaxed under strains of about 2%): C₁₁ = 106, C₁₂ = 8.5, C₄₄ = 18.9.", "A polycrystal, by Hill's mean: bulk modulus 41.1 GPa, shear modulus 28.0 GPa, Young's modulus 68.4 GPa, Poisson's ratio 0.22."]}, "run_times": {"this_calculation": ["The learned potential PET-OMat, finite-difference Hessian to precondition DFT's relaxation, 2 runs (2 atoms): 1 s each on 4 vCPUs (AMD EPYC).", "VASP, rVV10 relaxation in a fixed cell for the elastic constants, 2 runs (2 atoms, 18×18×18 k-mesh, 1 step): 1.7 to 2.9 min each on 16 vCPUs (AMD EPYC).", "Together these used 75 vCPU-minutes."]}}